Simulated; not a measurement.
{"formula": "Rb4IBr3", "space_group": "Cmmm", "property": "effective masses", "method": {"name": "r²SCAN+rVV10 without spin–orbit coupling or phonons, as the bare bands' conductivity masses, averaged over each edge's carriers at 300 K", "program": "The DFT code and BoltzTraP2 26.3.1", "known_error": "We have no test on bands as narrow as its holes', whose masses depend strongly on the functional, and whose real carriers often hop as small polarons, while in our tests the electrons' masses of 12 semiconductors were 8% off HSE06's."}, "notes": ["A carrier's mass is the harmonic mean over directions.", "The distance to the next band is the least at one k-point, among the states within 0.1 eV of the edge.", "Spin–orbit coupling on its heavy atoms can change the masses markedly.", "Values are capped at 50 mₑ. A heavier mass is only rough, and the interpolation's noise can make it far too light.", "The remaining notes are on the crystal's structure and ground state.", "The gap of a halide in r²SCAN+rVV10 is typically 25 to 35% too narrow, by our tests.", "With spin–orbit coupling a gap in r²SCAN+rVV10 is usually too narrow, so it needn't be nearer the real one than the gap without."], "structure": {"cell": {"a": 9.853, "b": 13.933, "c": 4.925}, "sites": [["Rb", "4g", 0.2379, 0, 0], ["Rb", "4j", 0, 0.2442, 0.5], ["I", "2c", 0.5, 0, 0.5], ["Br", "2d", 0, 0, 0.5], ["Br", "4e", 0.25, 0.25, 0]], "relaxed_in": "r²SCAN+rVV10", "starting_structure": "a calculated one from the Alexandria database"}, "values": {"electron_mass_mₑ": 0.38, "electron_density_of_states_mass_mₑ": 0.37, "effective_density_of_conduction_states_at_300_K_per_cm3": 5.7e+18, "conduction_bottom_at": "Γ", "distance_to_the_next_conduction_band_eV": 0.92, "hole_mass_mₑ": 3.1, "hole_masses_by_direction_mₑ": {"along c": 1.1, "along a": 21, "along b": "over 50"}, "hole_density_of_states_mass_mₑ": 4.7, "effective_density_of_valence_states_at_300_K_per_cm3": 2.5e+20, "valence_top_at": "Γ", "distance_to_the_next_valence_band_eV": 0.06}, "ground_state": {"method": "r²SCAN+rVV10", "program": "dft", "energy_above_hull_meV_per_atom": 10, "magnetic_order": "none"}, "notes_on_the_results": {"notes": ["Holes, whose edge lies at Γ: 1.10 mₑ along c, 21.3 along a and 66 along b, with a harmonic mean of 3.08. Their density-of-states mass, with all bands and valleys, is 4.68 mₑ. At the edge's own wavevector, the next band lies 0.14 eV lower. Among the states within 0.1 eV of the edge, that vertical distance falls to about 0.06 eV."]}, "run_times": {"this_property": ["r²SCAN+rVV10 single point with band energies, 2 runs (8 atoms, 32 k-points): 9 s (bands at 33 k-points) and 20 s (bands at 47 k-points) on 4 vCPUs.", "r²SCAN+rVV10 single point with band energies, 4 runs (8 atoms, 32 k-points): from 7 s (bands at 119 k-points) to 9 s (bands at 230 k-points) on 16 vCPUs, summing to 32 s.", "BoltzTraP2, band interpolation and Boltzmann transport (8 atoms, 6 bands, 401 irreducible k-points): 11 s on 4 vCPUs (Intel Xeon).", "Together these used 11 vCPU-minutes."]}}